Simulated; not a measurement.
{"formula": "Ca2InOsO6", "space_group": "P2_1/c", "property": "dielectric response", "method": {"name": "r²SCAN finite displacements for the vibrations and the Born charges, by forces and Berry phases, and HSE06 perturbation theory for the electronic permittivity, at 0 K, in its magnetic order and averaged over that order's domains", "program": "dft", "known_error": "In our tests of this method on magnetic insulators in which HSE06 gave a value, most of them with a U, the electronic permittivity was typically 5% from the measured one (12 crystals, whose mean errors reached 10%), and the static one typically 7% (15, many measured at room temperature, whose mean errors reached 21%), but no tested crystal had a moment on a 4d or 5d metal."}, "notes": ["Perturbation theory here doesn't take r²SCAN with spin, so the electronic permittivity is HSE06's, on the same structure.", "The indices and the reflectance, at normal incidence, hold well below the gap and above the vibrations, and the polarisability is by Clausius and Mossotti's relation. A single permittivity is a mean over directions, and the single index and the reflectance follow from the mean electronic permittivity. The principal indices are listed lowest first, and the birefringence is their spread.", "Tensors have x along a and y in the plane of a and b, and a Born tensor is that of the atom at its site's listed position, with a row for each direction of the field. An element's sites are numbered in the structure's order.", "The listed frequencies are harmonic, at Γ and transverse, with each degenerate set given once. Stability away from Γ wasn't calculated.", "The values leave out spin–orbit coupling.", "The remaining notes are on the crystal's structure and ground state.", "With spin–orbit coupling a gap in r²SCAN is usually too narrow, so it needn't be nearer the real one than the gap without.", "The magnetic orders were compared without spin–orbit coupling, which is strong on Os, and can change which is lowest.", "r²SCAN can choose the wrong magnetic order, or give one to a crystal that really has none."], "caution": "Some of these results are doubtful; see the notes after them.", "values": {"static_permittivity": 17.5, "electronic_permittivity": 4.63, "ionic_permittivity": 12.8, "refractive_index": 2.15, "principal_refractive_indices": [2.13, 2.15, 2.173], "birefringence": 0.043, "reflectance_below_the_gap": 0.133, "electronic_polarisability_Å3_per_formula_unit": 16.0, "static_permittivity_tensor": [[16.1, 0, 0.5], [0, 16.0, 0], [0.5, 0, 20.3]], "electronic_permittivity_tensor": [[4.59, 0, -0.04], [0, 4.72, 0], [-0.04, 0, 4.57]], "born_charges_e": [{"site": "Ca", "mean": 2.45, "tensor": [[2.49, -0.12, -0.14], [-0.23, 2.48, 0.1], [0.06, 0.25, 2.38]]}, {"site": "In", "mean": 4.18, "tensor": [[4.1, -0.42, 0.61], [0.41, 4.31, 0], [-0.57, 0.21, 4.14]]}, {"site": "Os", "mean": 5.66, "tensor": [[5.7, -0.49, -0.63], [0.26, 5.69, 0], [0.45, -0.19, 5.59]]}, {"site": "O1", "mean": -2.45, "tensor": [[-1.89, -0.03, -0.5], [-0.15, -1.6, 0.23], [-0.61, 0.27, -3.86]]}, {"site": "O2", "mean": -2.44, "tensor": [[-3.13, 1.07, 0.33], [1.14, -2.52, -0.23], [0.34, -0.11, -1.68]]}, {"site": "O3", "mean": -2.47, "tensor": [[-2.36, -1.15, 0.33], [-1.07, -3.36, 0.54], [0.28, 0.44, -1.7]]}], "infrared_active_frequencies_cm-1": [90, 103, 122, 137, 141, 163, 163, 185, 192, 204, 208, 212, 220, 232, 258, 277, 279, 296, 303, 332, 358, 370, 386, 401, 420, 424, 454, 556, 562, 576, 584, 590, 591], "permittivity_that_each_adds": [0.0, 0.76, 0.06, 0.23, 0.31, 0.0, 1.34, 0.41, 0.56, 1.09, 0.0, 1.38, 0.39, 0.34, 0.2, 0.24, 0.02, 0.16, 0.04, 1.23, 0.26, 0.01, 0.8, 0.98, 0.06, 0.03, 0.12, 0.13, 0.67, 0.52, 0.04, 0.01, 0.44], "other_optical_frequencies_cm-1": [157, 158, 159, 183, 187, 224, 227, 258, 258, 265, 303, 319, 366, 379, 417, 423, 427, 451, 571, 579, 584, 694, 737, 754], "highest_polar_longitudinal_frequency_cm-1": 737}, "structure": {"cell": {"a": 5.476, "b": 5.691, "c": 9.564, "beta": 124.81}, "sites": [["Ca", "4e", 0.2646, 0.0584, 0.7487], ["In", "2a", 0, 0, 0], ["Os", "2d", 0.5, 0, 0.5], ["O", "4e", 0.1559, 0.0402, 0.2623], ["O", "4e", 0.2607, 0.6887, 0.0523], ["O", "4e", 0.376, 0.2128, 0.0588]], "relaxed_in": "r²SCAN", "starting_structure": "a calculated one from the Materials Project"}, "ground_state": {"method": "r²SCAN", "program": "dft", "energy_above_hull_meV_per_atom": 0, "magnetic_order": "antiferromagnetic"}, "notes_on_the_results": {"notes": ["Of the 12.8 that the ions add to the mean permittivity, 1.38 comes from the vibration at 212 cm⁻¹ (kinetic energy 48% In, 22% Ca, 20% O and 11% Os), 1.34 from that at 163 cm⁻¹ (55% Ca, 17% Os, 16% O and 11% In) and 1.23 from that at 332 cm⁻¹ (71% O and 19% Os). The lowest vibration that adds 0.1 or more is at 103 cm⁻¹ (51% Os, 27% In and 21% O), and adds 0.76. The polar vibrations' mean frequency, weighted by what each adds and taken over inverse squares, is 209 cm⁻¹.", "The lowest optical vibration's kinetic energy is 48% Os, 21% O, 18% In and 12% Ca, and the highest one's 100% O.", "Where the gap without exact exchange is narrow or closed, as it is here, HSE06's electronic permittivity can be far off.", "The structure's symmetry forbids piezoelectricity.", "For comparison, the crystal was relaxed again and calculated wholly in PBEsol, with a U of 2.5 eV on Os. Its volume there is 0.9% smaller. Its gap on the k-mesh is then 1.11 eV. That gives a mean electronic permittivity of 5.77 and a static one of 19.2, with the lowest vibration at 85 cm⁻¹. That relaxation, and any run in PBEsol with phonons or Berry phases, count in this record's times, but not in its values.", "The remaining notes are on the crystal's structure and ground state.", "The ground state's band edges weren't searched for again with spin–orbit coupling, so its gap with that may be too wide.", "Without a U, the gap in r²SCAN of a compound with moments on an open d shell can be several times too narrow."]}, "run_times": {"this_property": ["r²SCAN finite-difference Γ-point phonons with their ground state (40 atoms, 48 k-points, spin-polarised): 36 min on 16 vCPUs (AMD EPYC).", "r²SCAN single point with Berry-phase polarisation, 61 runs (40 atoms, 5×5×5 k-mesh, spin-polarised): 44 s to 3.0 min each on 16 vCPUs (AMD EPYC), summing to 2.1 h.", "HSE06 single point (40 atoms, 16 k-points, spin-polarised): 71 s on 16 vCPUs (AMD EPYC).", "HSE06 DFPT permittivity and Born charges with their ground state (40 atoms, 16 k-points, further k-points of its own for the field's response, spin-polarised): 18 min on 32 vCPUs (AMD EPYC).", "PBEsol+U single point, 2 runs (40 atoms, spin-polarised): 52 s (24 k-points) and 84 s (90 k-points) on 4 vCPUs.", "PBEsol+U relaxation (40 atoms, 24 k-points, spin-polarised, 5 steps): 24 s on 16 vCPUs (AMD EPYC).", "PBEsol+U single point with band energies (40 atoms, 90 k-points, bands at 93 k-points, spin-polarised): 58 s on 16 vCPUs (AMD EPYC 9R45).", "PBEsol+U single point with band energies (40 atoms, 90 k-points, bands at 33 k-points, spin-polarised): 3.0 min on 4 vCPUs (Intel Xeon 6975P-C).", "PBEsol+U DFPT Γ-point phonons, permittivity and Born charges with their ground state (40 atoms, 48 k-points, further k-points of its own for the field's response, spin-polarised): 10 min on 16 vCPUs (AMD EPYC).", "Together these used 57 vCPU-hours."]}}